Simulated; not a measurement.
{"formula": "AgAu3S2", "space_group": "R-3m", "property": "dielectric response", "method": {"name": "r²SCAN perturbation theory for the field, and r²SCAN+rVV10 finite displacements for the vibrations, at 0 K", "program": "dft", "known_error": "In our tests against measurements, in r²SCAN, electronic permittivities over 5, in transition metals' compounds, were typically 16% too high (12 crystals)."}, "notes": ["The indices and the reflectance, at normal incidence, hold well below the gap and above the vibrations, and the polarisability is by Clausius and Mossotti's relation. A single permittivity is a mean over directions, and the single index and the reflectance follow from the mean electronic permittivity. The principal indices are listed lowest first, and the birefringence is their spread.", "Tensors have x along a and y in the plane of a and b, and a Born tensor is that of the atom at its site's listed position, with a row for each direction of the field.", "The listed frequencies are harmonic, at Γ and transverse, with each degenerate set given once, and a negative one is imaginary. Stability away from Γ wasn't calculated.", "The values leave out spin–orbit coupling.", "The remaining notes are on the crystal's structure and ground state.", "r²SCAN+rVV10 puts Cu's and Ag's filled d levels too high, so such a compound's gap is typically 0.6 to 1.1 eV too narrow, and can close.", "With spin–orbit coupling a gap in r²SCAN+rVV10 is usually too narrow, so it needn't be nearer the real one than the gap without."], "caution": "Some of these results are doubtful; see the notes after them.", "values": {"static_permittivity": null, "electronic_permittivity": 7.9, "ionic_permittivity": null, "refractive_index": 2.81, "principal_refractive_indices": [2.578, 2.921, 2.921], "birefringence": 0.343, "reflectance_below_the_gap": 0.226, "electronic_polarisability_Å3_per_formula_unit": 22.6, "static_permittivity_tensor": null, "electronic_permittivity_tensor": [[8.53, 0, 0], [0, 8.53, 0], [0, 0, 6.65]], "born_charges_e": [{"site": "Ag", "mean": 1.31, "tensor": [[1.41, 0, 0], [0, 1.41, 0], [0, 0, 1.11]]}, {"site": "Au", "mean": 0.1, "tensor": [[-0.43, 0, 0], [0, 0.75, 0.58], [0, 0.5, -0.02]]}, {"site": "S", "mean": -0.81, "tensor": [[-0.95, 0, 0], [0, -0.95, 0], [0, 0, -0.53]]}], "infrared_active_frequencies_cm-1": [-8, 57, 81, 86, 163, 341, 394], "permittivity_that_each_adds": null, "other_optical_frequencies_cm-1": [37, 325, 381], "highest_polar_longitudinal_frequency_cm-1": 395}, "structure": {"cell": {"a": 6.432, "c": 11.387}, "sites": [["Ag", "3a", 0, 0, 0], ["Au", "9e", 0.5, 0, 0], ["S", "6c", 0, 0, 0.2143]], "relaxed_in": "r²SCAN+rVV10", "starting_structure": "a calculated one, made by putting other elements into a structure from the Materials Project or the Crystallography Open Database and relaxing it with the learned potential PET-OMat"}, "ground_state": {"method": "r²SCAN+rVV10", "program": "dft", "energy_above_hull_meV_per_atom": 34, "magnetic_order": "none"}, "notes_on_the_results": {"notes": ["The static permittivity is too unsure to count as a result. A polar vibration, at 8i cm⁻¹, is too near zero to tell whether the crystal would distort, since for such a vibration a real frequency under 20 cm⁻¹ can't be told from an imaginary one. From the electrons and the real vibrations alone, the static permittivity would be 8.95 in the plane of a and b and 6.97 along c, with a mean of 8.29. That leaves out a polar vibration that came out imaginary or at zero, so a real crystal's value may be far higher for a field along that vibration's dipole.", "The lowest optical vibration's kinetic energy is 81% Ag and 18% Au, and the highest one's 84% S and 11% Au.", "The structure's symmetry forbids piezoelectricity.", "The remaining notes are on the crystal's structure and ground state.", "The crystal's relaxation moved far from the starting structure."]}, "run_times": {"this_property": ["r²SCAN+rVV10 finite-difference Γ-point phonons with their ground state (6 atoms, 5×5×5 k-mesh): 19 s on 16 vCPUs (AMD EPYC).", "r²SCAN DFPT permittivity and Born charges with their ground state (6 atoms, 5×5×5 k-mesh, further k-points of its own for the field's response): 45 s on 4 vCPUs (AMD EPYC).", "Together these used 8.1 vCPU-minutes."]}}